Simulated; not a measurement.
{"formula": "Te", "space_group": "P3_121", "property": "a dopant's or impurity's charge states, levels and formation energy", "of": {"defect": "interstitial Cu"}, "series": ["Guests between the atoms in Te (P3_121)", "Cu between the atoms in different crystals"], "results": {"r²SCAN+rVV10": {"method": {"name": "r²SCAN+rVV10 supercell at one k-point, searched from several starting structures in PBEsol, corrected for its size, and set against HSE06's band edges, with the energies of the states that are stable or nearly so from a larger supercell of 117 atoms at four k-points", "program": "VASP 6.6.1 for the supercells and the alignment of the band edges, and our DFT code for the host's permittivities, gap in HSE06 and competing phases, with our own scripts for the search, the relaxations and the size correction", "known_error": "As it's run here, against 10 measured levels of interstitials (all in Si or Ge), this method was 0.08 eV off on average, or 7% of the gap (18% at worst), where guessing mid-gap is 27% off. Any that it didn't find in the gap (2) count as at its edge. That passed our mark. For impurities of all sorts it missed our pass mark in Ge, since it lacked over a fifth of the levels and it often mistook the change from one guest to another: 29 levels were 24% of the gap off on average, and mostly too high. The tests of the method as it's run here weren't blind: the calculation, and our rules for which values count, were refined after results on those cases had been seen, though nothing was fitted to them. Formation energies were checked only for 8 interstitial 3d metals in Si, and were 0.43 eV (16%) from measured ones on average, and mostly too low.", "formation_energies": "They are VASP's, all lowered by 0.01 eV, which is our DFT code's difference from it on single points at a charge of +1, each with its own elements. That is because VASP's PAW files here are lighter."}, "values": {"host_band_gap_in_HSE06_eV": 0.61, "stable_charges": [1, 0], "transition_levels": [{"charges": "+1/0", "rests_on": "a hydrogen-like model with r²SCAN's band mass", "above_valence_band_eV": 0.61, "below_conduction_band_eV": 0.0, "kind": "shallow donor"}], "formation_energy_with_fermi_level_at_valence_band_top_eV": {"+1": 0.49, "0": 1.11, "-1": 2.01}, "formation_energy_with_fermi_level_in_mid_gap_eV": 0.8, "growth_for_these_energies": {"favours_the_defect": "most", "chemical_potentials_from_elements_at_0_K_eV": {"Cu": -0.14}, "in_equilibrium_with": ["solid Cu₅Te₄ from our own calculations"]}}, "bader_charges": {"method": "Bader's partition of r²SCAN+rVV10's density in our DFT code, on VASP's structures and spins, in units of e. They are usually much smaller than formal charges.", "by_the_cell's_charge": {"+1": {"guest": 0.25, "nearest_neighbours": [{"element": "Te", "count": 6, "mean_charge": -0.02, "in_the_perfect_crystal": 0.0}]}}}, "second_code": {"method": "Our DFT code repeated the stable states in r²SCAN+rVV10 as single points on VASP's structures and spins, with its own PAW files and its own energies of the elements. It then searched each for a lower electronic state, with the spin free and the atoms held. The structures, the band edges, any change in a larger supercell and any hydrogen-like estimate are taken from the first calculation, so those aren't checked.", "formation_energy_from_the_elements_in_mid_gap": {"VASP_eV": 0.67, "dft_eV": 0.66, "difference_as_percent": -0.9}, "search_by_charge": {"+1": "It found no state more than 0.05 eV lower."}}}, "HSE06": {"method": {"name": "HSE06 supercell at one k-point, with the atoms relaxed from where r²SCAN+rVV10 left them after a search in PBEsol, and corrected for its size, with r²SCAN+rVV10's changes of energy in a larger supercell of 117 atoms at four k-points", "program": "Our DFT code, after the semilocal runs in VASP 6.6.1, with our own scripts for the search, the relaxations and the size correction", "known_error": "As it's run here, against 9 measured levels of interstitials (all in Si or Ge), this method was 0.13 eV off on average, or 12% of the gap (28% at worst), where guessing mid-gap is 26% off. Any that it didn't find in the gap (2) count as at its edge. That missed our pass mark, since it lacked over a fifth of the levels. It gave no value for 1 more. For impurities of all sorts it missed our pass mark in Ge, since it lacked over a fifth of the levels and it often mistook the change from one guest to another: 30 levels were 24% of the gap off on average, and mostly too high. The tests of the method as it's run here weren't blind: the calculation, and our rules for which values count, were refined after results on those cases had been seen, though nothing was fitted to them."}, "values": {"host_band_gap_eV": 0.61, "stable_charges": [1, 0], "transition_levels": [{"charges": "+1/0", "rests_on": "a hydrogen-like model with r²SCAN's band mass", "above_valence_band_eV": 0.61, "below_conduction_band_eV": 0.0, "kind": "shallow donor"}]}}, "DD-RSH-CAM": {"method": {"name": "DD-RSH-CAM supercell at one k-point, with the atoms relaxed from where r²SCAN+rVV10 left them after a search in PBEsol, and corrected for its size, with r²SCAN+rVV10's changes of energy in a larger supercell of 117 atoms at four k-points", "program": "Our DFT code, after the semilocal runs in VASP 6.6.1, with our own scripts for the search, the relaxations and the size correction", "known_error": "As it's run here, against 9 measured levels of interstitials (all in Si or Ge), this method was 0.23 eV off on average, or 20% of the gap (54% at worst), and mostly too high, where guessing mid-gap is 26% off. Any that it didn't find in the gap (2) count as at its edge. That missed our pass mark, since it lacked over a fifth of the levels. It gave no value for 1 more. For impurities of all sorts it missed our pass mark in Ge, since it lacked over a fifth of the levels and it often mistook the change from one guest to another: 30 levels were 23% of the gap off on average, and mostly too high. The tests of the method as it's run here weren't blind: the calculation, and our rules for which values count, were refined after results on those cases had been seen, though nothing was fitted to them."}, "values": {"host_band_gap_eV": 0.41, "stable_charges": [1, 0], "transition_levels": [{"charges": "+1/0", "rests_on": "a hydrogen-like model with r²SCAN's band mass", "above_valence_band_eV": 0.41, "below_conduction_band_eV": 0.0, "kind": "shallow donor"}]}}}, "agreement": "The functionals r²SCAN+rVV10, HSE06 and DD-RSH-CAM agree that this defect can turn positive (a donor level), and that it is stable at a charge of +1 and 0. A level counts here however deep it is, and needn't dope the crystal. The one level that can be compared is (+1/0): r²SCAN+rVV10, HSE06 and DD-RSH-CAM make it shallow by the same hydrogen-like model, and differ by under 1% of the gap. These results aren't independent: the hybrids start from r²SCAN+rVV10's structures and spins, or from each other's, and try no other charge, and r²SCAN+rVV10 takes HSE06's band edges.", "formation_energy_from_the_elements_in_mid_gap": {"about": "The guest comes from its element at 0 K, and any atom that it replaces returns to its own, so no compound limits their chemical potentials. The Fermi level is in the middle of HSE06's gap, and each method has its own lowest charge there. The elements have r²SCAN's structures and magnetic orders in each method, but for weak moments and moves worth under 0.05 eV, and any change that r²SCAN found in a larger supercell is added in each. Unless it's noted otherwise, the r²SCAN and rev-vdW-DF2 values are VASP's, shifted by our DFT code's difference from it on single points in r²SCAN. The HSE06 value comes from the same code and supercells as its levels, with no dispersion forces. The rev-vdW-DF2 value comes from single points in VASP on r²SCAN's structures and spins, at each charge within 0.5 eV of the lowest in r²SCAN. HSE06's and rev-vdW-DF2's formation energies haven't been checked against measurements.", "r²SCAN+rVV10": {"program": "VASP, shifted towards our DFT code", "charge": 1, "energy_eV": 0.66}, "HSE06": {"program": "our DFT code", "charge": 1, "energy_eV": 0.49, "by_charge_with_fermi_level_at_valence_band_top_eV": {"+1": 0.18}}, "rev-vdW-DF2": {"program": "VASP, shifted towards our DFT code", "charge": 1, "energy_eV": 0.63}, "agreement": {"on_the_sign": "they agree", "spread_eV": 0.17, "spread_as_percent_of_the_mean_size": 29}}, "explaining_quantities": {"about": "These are for the first supercell, and the charges that came out stable, except those whose energy is only an estimate. Each functional relaxes from the last one's structure, and stops once it's predicted to gain under 8 meV more (16 in r²SCAN, after its first step), so distances may be a few hundredths of an Å off its own minimum, or still the last one's. One k-point can split bonds that should be equal, by as much as 6% for a soft centre in a narrow gap, and so a splitting of that size doesn't show a real distortion. A guest's move off its site may be false too. Orbitals are Kohn–Sham ones at the supercell's one k-point, which misses the band edges, and count from that functional's own valence-band top with no correction for the cell's charge, so they aren't transition levels. The nearest atoms needn't all be bonded.", "host_band_edges_on_r²SCAN+rVV10's_structure_with_the_mean_potentials_aligned": {"r²SCAN+rVV10": {"valence_band_top_eV": 0.0, "conduction_band_bottom_eV": 0.29}, "HSE06": {"valence_band_top_eV": -0.22, "conduction_band_bottom_eV": 0.39}}, "host_static_permittivity_in_r²SCAN_principal_values": [36.9, 36.9, 52.2], "r²SCAN+rVV10": {"moments_and_shares": "within VASP's atomic spheres", "by_charge": {"+1": {"no_atom_moved_in_this_functional": true, "nearest_atoms_Å": {"Te": [2.58, 2.62, 2.71, 2.76, 2.82, 2.82]}, "largest_move_of_a_host_atom_Å": 0.33, "the_cell's_moment_μB": 0, "highest_filled_orbital": {"eV": -0.33, "percent_on_the_guest": 1}, "lowest_empty_orbital": {"eV": 0.63, "percent_on_the_guest": 2}}}}, "HSE06": {"moments_and_shares": "Hirshfeld's and Voronoi's, in our DFT code", "by_charge": {"+1": {"nearest_atoms_Å": {"Te": [2.61, 2.63, 2.72, 2.77, 2.81, 2.86]}, "largest_move_of_a_host_atom_Å": 0.32, "the_cell's_moment_μB": 0, "highest_filled_orbital": {"eV": -0.36, "percent_on_the_guest": 1}, "lowest_empty_orbital": {"eV": 1.09, "percent_on_the_guest": 2}}}}, "DD-RSH-CAM": {"moments_and_shares": "Hirshfeld's and Voronoi's, in our DFT code", "by_charge": {"+1": {"nearest_atoms_Å": {"Te": [2.64, 2.69, 2.77, 2.78, 2.88, 2.89]}, "largest_move_of_a_host_atom_Å": 0.35, "the_cell's_moment_μB": 0, "highest_filled_orbital": {"eV": -0.35, "percent_on_the_guest": 0}, "lowest_empty_orbital": {"eV": 0.82, "percent_on_the_guest": 2}}}}}, "structure": {"host": {"relaxed_in": "r²SCAN+rVV10", "relaxed_by": "our DFT code", "cell": {"a": 4.472, "c": 5.946}, "sites": [["Te", "3a", 0.2642, 0, "1/3"]], "starting_structure": "a measured one from the Crystallography Open Database"}, "defect_in_r²SCAN+rVV10": {"supercell_vectors_Å": [[-13.417, 0.0, 0.0], [-6.708, -11.619, 0.0], [-6.708, 3.873, 11.891]], "the_16_nearest_atoms_from_the_guest_by_charge_Å": {"+1": [["Te", 2.13, 1.33, -0.6], ["Te", 1.37, -1.65, 1.5], ["Te", -2.45, 1.07, -0.46], ["Te", -0.33, -0.66, -2.66], ["Te", -0.44, -2.73, -0.55], ["Te", -0.72, 2.24, 1.56], ["Te", -0.37, -0.65, 3.49], ["Te", -3.07, -1.73, 1.5], ["Te", 3.78, 2.3, 1.53], ["Te", 1.95, 3.41, -2.62], ["Te", -2.5, 3.2, -2.52], ["Te", 4.2, -0.69, -2.53], ["Te", 4.14, -2.77, -0.51], ["Te", -0.32, 5.02, -0.52], ["Te", -0.77, 2.2, -4.49], ["Te", 1.49, -1.72, -4.53]]}}}, "notes": {"on all the methods": ["Charges from +3 to −1 were calculated, in a supercell of 54 atoms whose images lie 13.4 Å apart. There, at one mean-value k-point, away from Γ, VASP relaxed 33 defect structures with PBEsol, and then, with r²SCAN+rVV10, the best at each charge that the defect held. A relaxation stops, often at its first step in the second functional, once it is predicted to gain under 4 meV more in the first or 8 meV in the second (16 after its first step), and that gain is counted. One that runs out of steps may have up to 50 meV left. The size correction (after Kumagai and Oba) uses a static permittivity of 37 to 52 by axis. Across a direct gap of only 0.37 eV that permittivity may be too large, and so the correction too small. It may also be unconverged. Of the structures in PBEsol, 24 began from random places, at charges of +1 and −1, and four of these came to no usable end. Where PBEsol left other forms near the best there, the lowest few were relaxed in r²SCAN+rVV10 too. Last, one in PBEsol began from the best structure of a nearby charge. That stage, with its finds carried to nearby charges, lowered the first supercell's own state by 0.30 eV at −1.", "Only its likeliest places and some random ones were calculated, so a lower one may have been missed.", "A guest that takes a host atom's site, and leaves that atom between the others, can count as this defect too, but the search often misses such forms. The values aren't compared with those of the two as separate defects, which may cost less.", "Only the nearest neighbours are listed, so longer bonds may be left out.", "Every value leaves out spin–orbit coupling, which in r²SCAN+rVV10 narrows the host's gap by 0.18 eV (56%).", "The host was relaxed with its symmetry kept. On a coarser k-mesh that both codes took, VASP's gap with the supercell's PAW files differs from our DFT code's in HSE06 by −0.056 eV (−9.1%), and in DD-RSH-CAM by −0.037 eV (−9.0%). The conduction-band bottom is set by our DFT code's gap, so depths below it from VASP's cells would change by as much against VASP's own.", "DD-RSH-CAM's share of exact exchange comes from the electronic permittivity in r²SCAN, and wasn't made self-consistent. Fitted to the screening in the random-phase approximation on r²SCAN's bands, its inverse range is 1.17 Å⁻¹.", "Spin–orbit coupling closes the host's gap in r²SCAN, or nearly does, and may invert its bands, so that gap's change may understate how far the edges move.", "The search can still miss a lower structure. In 91 settled defects of a random sample, twelve further random starting structures at each charge that they held lowered the least energy at some Fermi level by over 0.1 eV in 11, in r²SCAN's first supercell. The median of those falls was 0.4 eV (17% of the gap), and the largest 1.9 eV. Counting unstable charges too, 27 of 424 states fell by over 0.1 eV. This record's values include no such further random structures.", "At a charge of −1, the stage with random starts replaced the search's earlier state, for a gain of under 0.5 eV. That earlier state didn't go on to any larger supercell or hybrid, where it could be the lower. ", "To scale any error here, 0.1 eV is 16% of this crystal's gap in HSE06. The tests and other runs of ours that the methods' notes cite mostly used earlier builds of the programs."], "on r²SCAN+rVV10": ["Aligned by the mean electrostatic potential, HSE06's valence-band top lies 0.22 eV below r²SCAN+rVV10's, and its conduction-band bottom 0.10 eV above r²SCAN+rVV10's, whose gap is 0.29 eV with the supercell's settings. Unless it is said below, a deep level stays put while those edges move, so its depth changes by that edge's shift.", "With r²SCAN+rVV10, VASP also relaxed the states that are stable or nearly so in a larger supercell, of 117 atoms whose images lie 17.2 Å apart, and corrected them likewise. That changed their energies by 0.00 eV at +1 and +0.28 eV at −1. In that cell they and the perfect crystal were last relaxed with four k-points in place of one, which by itself changed their energies by up to 0.01 eV. The results include those changes, while the structures are the first cell's. Any other charge takes the change of the nearest one that was repeated. Counting from the valence-band top, the first cell alone gave (+1/0) shallow, under 0.01 eV from the conduction-band bottom by a hydrogen-like model.", "The level (+1/0) is shallow: no deeper state of its electron was found by a search that began in PBEsol, and a hydrogen-like model with a calculated band mass of 0.11 free-electron masses binds it by under 0.01 eV. No negative state was found to be stable in the gap (though the crossing (+1/−1) lies only 0.15 eV inside the conduction band).", "At a charge of +1, it has 6 Te at 2.58 to 2.82 Å.", "At a charge of −1 it or the atoms near it can rearrange, but the best such structure that was found misses being stable by 0.29 eV where it comes nearest: it has 4 Te at 2.52 to 2.62 Å.", "From its element at 0 K, whatever else that would form, it costs 0.14 eV less.", "Where Cu has a partly filled d or f shell, its levels are less sure, since r²SCAN misplaces such a shell.", "The chemical potentials rest on energies at 0 K in r²SCAN+rVV10, by our DFT code, of the elements, the host and any competing phases, each relaxed within its symmetry and searched for lower magnetic states in small cells. Those phases were picked from lists of known and predicted crystals by earlier calculations and learned potentials' estimates, so one may have been missed. Unmeasured cells that seem to be only the host with a little of the guest weren't counted.", "The potentials depend on a compound of which our lists have no measured structure. If it isn't really so stable, the defect would usually cost less."], "on HSE06": ["Our DFT code then relaxed the perfect cell and four of the defect's structures in HSE06, on the same lattice but without dispersion forces. The perfect cell's atoms moved by up to 0.03 Å, which gained 0.23 eV, and the defect's structures were given the same moves beforehand. The valence-band top and the gap of 0.61 eV are HSE06's by our DFT code for the crystal's own cell, whose atoms were relaxed likewise, but on a k-mesh and with its symmetry kept. That hardly changed the gap.", "At each structure's end our DFT code searched for a lower electronic state, with the net spin free. The atoms were held in that search, so it can miss a state that is lower only once they have moved. For the states that count it found none more than 0.03 eV lower.", "With r²SCAN+rVV10, VASP also relaxed the states that are stable or nearly so in a larger supercell, of 117 atoms whose images lie 17.2 Å apart, and corrected them likewise. That changed their energies by 0.00 eV at +1 and +0.28 eV at −1. In that cell they and the perfect crystal were last relaxed with four k-points in place of one, which by itself changed their energies by up to 0.01 eV. HSE06 wasn't run in that cell, and its energies at those charges are given the same changes. Any other charge takes the change of the nearest one that was repeated.", "As the Fermi level rises through the gap, the defect's charge goes from +1 to 0. (+1/0) is shallow: no deeper state of its electron was found, and a hydrogen-like model with a calculated band mass of 0.11 free-electron masses binds it by under 0.01 eV. No negative state was found to be stable in the gap (though the crossing (+1/−1) lies only 0.27 eV inside the conduction band).", "Counting from the valence-band top, the study from r²SCAN+rVV10's energies, in the same gap, has (+1/0) shallow, under 0.01 eV from the conduction-band bottom by a hydrogen-like model.", "At a charge of +1, it has 6 Te at 2.61 to 2.86 Å.", "At a charge of −1 it can rearrange, but the best such structure that was found misses being stable by 0.54 eV where it comes nearest: it has 4 Te at 2.51 to 2.63 Å.", "The defect's own relaxation in HSE06 gained 0.02 eV at +1, 0.09 eV at 0 and 0.11 eV at −1.", "Where Cu has a partly filled d or f shell, its levels are less sure, since its starting structures and spins come from semilocal functionals, and a hybrid too can misplace such a shell.", "A shallow level's depth isn't the hybrid's own, since the model takes the mass and permittivity that the study in r²SCAN used."], "on DD-RSH-CAM": ["Our DFT code then relaxed the perfect cell and four of the defect's structures in DD-RSH-CAM, on the same lattice but without dispersion forces. The perfect cell's atoms moved by up to 0.01 Å, which gained 0.02 eV, and the defect's structures were given the same moves beforehand. The valence-band top and the gap of 0.41 eV are DD-RSH-CAM's by our DFT code for the crystal's own cell, whose atoms were relaxed likewise, but on a k-mesh and with its symmetry kept. That hardly changed the gap. DD-RSH-CAM's share of exact exchange falls from 100% at short range to 3% at long range, which is the inverse of the crystal's electronic permittivity, and is half way between at 0.4 Å.", "At each structure's end our DFT code searched for a lower electronic state, with the net spin free. The atoms were held in that search, so it can miss a state that is lower only once they have moved. For the states that count it found none more than 0.03 eV lower.", "With r²SCAN+rVV10, VASP also relaxed the states that are stable or nearly so in a larger supercell, of 117 atoms whose images lie 17.2 Å apart, and corrected them likewise. That changed their energies by 0.00 eV at +1 and +0.28 eV at −1. In that cell they and the perfect crystal were last relaxed with four k-points in place of one, which by itself changed their energies by up to 0.01 eV. DD-RSH-CAM wasn't run in that cell, and its energies at those charges are given the same changes. Any other charge takes the change of the nearest one that was repeated.", "As the Fermi level rises through the gap, the defect's charge goes from +1 to 0. (+1/0) is shallow: no deeper state of its electron was found, and a hydrogen-like model with a calculated band mass of 0.11 free-electron masses binds it by under 0.01 eV. No negative state was found to be stable in the gap (though the crossing (+1/−1) lies only 0.30 eV inside the conduction band).", "Counting from the valence-band top, the study from r²SCAN+rVV10's energies, in HSE06's gap of 0.6 eV, has (+1/0) shallow, under 0.01 eV from the conduction-band bottom by a hydrogen-like model.", "At a charge of +1, it has 6 Te at 2.64 to 2.89 Å.", "At a charge of −1 it can rearrange, but the best such structure that was found misses being stable by 0.60 eV where it comes nearest: it has 4 Te at 2.55 to 2.66 Å.", "The defect's own relaxation in DD-RSH-CAM gained 0.06 eV at +1, 0.06 eV at 0 and 0.06 eV at −1.", "Where Cu has a partly filled d or f shell, its levels are less sure, since its starting structures and spins come from semilocal functionals, and a hybrid too can misplace such a shell.", "A shallow level's depth isn't the hybrid's own, since the model takes the mass and permittivity that the study in r²SCAN used."]}, "run_times": ["HSE06 single point, with a search for lower states, in our DFT code (54 atoms): 360 s on 8 vCPUs (AMD EPYC).", "HSE06 relaxation, with a search for lower states, in our DFT code, 5 runs (54 to 55 atoms): 273 to 1,378 s each on 8 vCPUs (AMD EPYC).", "HSE06 band edges of the host in our DFT code, 2 runs (3 atoms): 27 to 56 s each on 16 vCPUs (Intel Xeon).", "HSE06 relaxation of the host's own cell in our DFT code (3 atoms): 12 s on 8 vCPUs (AMD EPYC).", "DD-RSH-CAM single point, with a search for lower states, in our DFT code (54 atoms): 403 s on 8 vCPUs (AMD EPYC).", "DD-RSH-CAM relaxation, with a search for lower states, in our DFT code, 5 runs (54 to 55 atoms): 310 to 2,291 s each on 8 vCPUs (AMD EPYC, Intel Xeon).", "DD-RSH-CAM band edges of the host in our DFT code, 2 runs (3 atoms): 38 to 69 s each on 16 vCPUs (Intel Xeon).", "DD-RSH-CAM relaxation of the host's own cell in our DFT code (3 atoms): 31 s on 8 vCPUs (Intel Xeon).", "HSE06 single point of a reference in our DFT code (1 atoms): 14 s on 8 vCPUs (AMD EPYC).", "r²SCAN+rVV10 single point, with a search for lower states, in our DFT code, 2 runs (54 to 55 atoms): 63 to 70 s each on 8 vCPUs (AMD EPYC).", "r²SCAN+rVV10 single point of a reference in our DFT code (1 atoms): 3 s on 8 vCPUs (AMD EPYC)."]}